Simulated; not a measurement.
{"formula": "LiEuPSe4", "space_group": "Ama2", "property": "relaxed structure and ground state", "method": {"name": "PBEsol", "program": "dft", "in_general": "The crystal is relaxed with density functional theory in a plane-wave PAW code, using PBEsol, a GGA functional, with spin. DFT starts from a learned potential's guess (PET-MAD or PET-OMat) where that lies near the starting structure, and from the starting structure too where the guess goes far. A few collinear magnetic orders are tried wherever a moment survives, and the relaxation keeps the starting symmetry unless such an order lowers it. All this is at 0 K, for perfectly ordered crystals, without zero-point energy, spin–orbit coupling, a Hubbard U or long-range dispersion forces.", "caveats": ["PBEsol puts Eu's filled 4f levels too high, which narrows the gap of a compound of divalent Eu or closes it, and its volume can be 10% too small.", "The ground state's runs didn't search the filling of the open d or f shell, so a state of lower energy, perhaps with a gap, may have been missed."]}, "notes": ["PBEsol puts Eu's filled 4f levels too high, which narrows the gap of a compound of divalent Eu or closes it, and its volume can be 10% too small."], "caution": "Some of these results are doubtful; see the notes after them.", "structure": {"cell": {"a": 9.642, "b": 9.727, "c": 7.216}, "sites": [["Li", "4a", 0, 0, 0], ["Eu", "4a", 0, 0, 0.4726], ["P", "4b", 0.25, 0.21, 0.9812], ["Se", "4b", 0.25, 0.0205, 0.1628], ["Se", "4b", 0.25, 0.394, 0.1642], ["Se", "8c", 0.0552, 0.2104, 0.8118]], "relaxed_in": "PBEsol", "starting_structure": "a calculated one from the Materials Project", "before_relaxation": {"space_group": "Ama2", "cell": {"a": 9.713, "b": 10.012, "c": 7.593}, "sites": [["Li", "4a", 0, 0, 0], ["Eu", "4a", 0, 0, 0.4746], ["P", "4b", 0.25, 0.2159, 0.9989], ["Se", "4b", 0.25, 0.0291, 0.1695], ["Se", "4b", 0.25, 0.3995, 0.1691], ["Se", "8c", 0.0569, 0.213, 0.8348]]}}, "values": {"volume_Å3_per_atom": 24.17, "density_g_per_cm3": 4.96, "formation_energy_eV_per_atom": -0.906, "band_gap_eV": 0.06, "least_direct_gap_eV": 0.06, "magnetic_order": "antiferromagnetic", "net_spin_moment_μB_per_formula_unit": 0.0, "largest_atomic_spin_moment_μB": 6.73}, "notes_on_the_results": {"notes": ["Relaxed LiEuPSe₄: space group Ama2, 14 atoms in the primitive cell, 24.17 Å³ per atom, 4.96 g/cm³", "Neighbours: Li has 4 Se (2 at 2.51 and 2 at 2.69 Å) and 1 Eu at 3.41 Å [LiSe₄, with angles of 89, 115, 119 and 128°]. Eu has 8 Se at 2.96 to 3.29 Å and 1 Li at 3.41 Å. P has 4 Se (1 at 2.22, 2 at 2.24 and 1 at 2.26 Å). Se1 has 1 P at 2.26 Å, 2 Li at 2.69 Å and 2 Eu at 3.29 Å. Se2 has 1 P at 2.22 Å and 2 Eu at 2.96 Å. Se3 has 1 P at 2.24 Å, 1 Li at 2.51 Å and 2 Eu at 3.09 and 3.23 Å.", "Formation energy: −0.906 eV per atom, from bcc Li (space group Im-3m), bcc Eu (space group Im-3m, antiferromagnetic in PBEsol), black P (space group Cmce; measured enthalpies usually start from red P or else from white P, which lies higher) and trigonal Se (space group P3_121).", "Magnetism: undecided, since the lowest states are too close to rank with confidence. One has a net moment of 6.9 μB per formula unit, and the results here are for another, which is antiferromagnetic, with no net moment. Spins are opposed in all of the Eu–Eu pairs at 4.82 Å and in none at 6.06 Å. The spins form alternating (100) layers, 4.8 Å apart. The pairs that Se bridges at over 140° are Eu–Se–Eu at 6.06 Å (146°), all parallel. The moments within atomic spheres, whose radii are about 0.4 of each atom's shortest bond and so grow with it, are Eu ±6.73 μB.", "This is the lowest state found from nine collinear starts. On the structure relaxed from parallel spins, rougher runs with fewer k-points give the states these energies in meV per Eu, by the share of Eu–Eu pairs that are opposed: none at 4.82 Å and all at 6.06 Å, −6.1; this order (all at 4.82 Å and none at 6.06 Å), −5.9; half at 4.82 Å and half at 6.06 Å, −4.3; half at 4.82 Å and all at 6.06 Å, −4.3; parallel, 0. With the full k-points, and relaxed only where that promised a gain, this state lies 3.2 meV per Eu below parallel spins. Relaxing this order promised next to no gain, so its structure is the one to which the parallel start relaxed. The order that is lowest in the list has no final run to set against this one, so the pattern of the opposed spins is in doubt. The list leaves out further states, from −3.3 up.", "Band gap (PBEsol): 0.06 eV, direct, at the zone-boundary point k = (0, 1, 0). The valence bands are as high at a point near k = (0.13, 0.26, 0), to within 0.01 eV. But PBEsol puts europium's filled 4f states too high, so the real gap may be much wider. Here k is in the reciprocal axes of the conventional cell."], "on_the_method": {"caveats": ["The valence bands are as high at a point near k = (0.13, 0.26, 0), to within 0.01 eV. But PBEsol puts europium's filled 4f states too high, so the real gap may be much wider.", "Relaxing this order promised next to no gain, so its structure is the one to which the parallel start relaxed. The order that is lowest in the list has no final run to set against this one, so the pattern of the opposed spins is in doubt."]}}, "run_times": {"this_calculation": ["PBEsol single point, 7 runs (14 atoms, spin-polarised): from 18 s (108 k-points, light settings) to 49 s (96 k-points, light settings) on 4 vCPUs, summing to 3.4 min.", "PBEsol single point, 9 runs (spin-polarised): from 18 s (28 atoms, 48 k-points, light settings) to 57 s (28 atoms, 64 k-points, light settings) on 16 vCPUs, summing to 4.6 min.", "PBEsol relaxation (14 atoms, 108 k-points, spin-polarised, 7 steps): 26 s on 16 vCPUs (AMD EPYC).", "PBEsol single point with band energies, 2 runs (14 atoms, 256 k-points, spin-polarised): 69 s (bands at 215 k-points) and 71 s (bands at 50 k-points) on 16 vCPUs.", "Together these used 2.2 vCPU-hours."]}}